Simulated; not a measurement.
{"formula": "La8RuRh2Ir", "space_group": "P2/m", "property": "plasma frequency and Fermi velocity", "method": {"name": "r²SCAN", "program": "The DFT code and BoltzTraP2 26.3.1", "known_error": "In our tests on 28 metals, its plasma frequencies missed the measured ones by 13% in the median and were mostly too high, most of all in the magnets Fe and FeSn, at 1.7 and 2.6 times the measured."}, "notes": ["BoltzTraP2 interpolated the bands from 1098 irreducible k-points. The sums over the Fermi surface are at 300 K, without spin–orbit coupling. The plasma frequency is Drude's, unscreened. All electrons are taken to have one mean free path λ, which isn't calculated. Correlations that make electrons heavier are left out."], "values": {"plasma_frequency_eV": 2.61, "rms_fermi_velocity_1e5_m_per_s": 3.4, "resistivity_times_mean_free_path_1e-16_ohm_m2": 26.1, "lowest_plasma_frequency_eV": 2.37, "highest_plasma_frequency_eV": 2.79, "resistivity_times_mean_free_path_along_best_axis_1e-16_ohm_m2": 23.4, "resistivity_times_mean_free_path_along_worst_axis_1e-16_ohm_m2": 30.5}, "structure": {"cell": {"a": 6.762, "b": 8.583, "c": 6.801, "beta": 90.48}, "sites": [["La", "2m", 0.276, 0, 0.3257], ["La", "2n", 0.2799, 0.5, 0.3282], ["La", "4o", 0.2155, 0.2468, 0.8277], ["Ru", "1a", 0, 0, 0], ["Rh", "2l", 0.5, 0.2499, 0.5], ["Ir", "1b", 0, 0.5, 0]], "relaxed_in": "r²SCAN", "starting_structure": "a calculated one from the Alexandria database"}, "ground_state": {"method": "r²SCAN", "program": "dft", "energy_above_hull_meV_per_atom": 18, "magnetic_order": "none"}, "notes_on_the_results": {"notes": ["The plasma frequency is 2.79 eV along b, 2.65 at 15° from [101] and 2.37 at 14° from [10−1], with a root mean square of 2.61. On their own k-mesh, these sums have 0.74 states per eV and atom at the Fermi level.", "The resistivity times λ is 23.4 × 10⁻¹⁶ Ω m² along b, 25.2 at 7° from [101] and 30.5 at 6° from [10−1], with a harmonic mean of 26.1."]}, "run_times": {"this_property": ["r²SCAN single point with band energies, 7 runs (12 atoms, 108 k-points): from 20 s (bands at 65 k-points) to 83 s (bands at 1,098 k-points) on 16 vCPUs, summing to 5.2 min.", "BoltzTraP2, band interpolation and Boltzmann transport, 4 runs (12 atoms, 8 bands): from 2 s (65 irreducible k-points) to 9 s (1,098 irreducible k-points) on 4 vCPUs, summing to 16 s.", "Together these used 85 vCPU-minutes."]}}